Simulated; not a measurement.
{"material": "PbHf₀.₇₅Ti₀.₂₅O₃/La₀.₅Bi₀.₅ScO₃ on PbHf₀.₇₅Ti₀.₂₅O₃(001)", "family": "junctions of perovskite oxides", "design": {"substrate": "PbHf0.75Ti0.25O3", "face": "001", "first": "PbHf0.75Ti0.25O3", "second": "La0.5Bi0.5ScO3"}, "junction": "PbHf₀.₇₅Ti₀.₂₅O₃/La₀.₅Bi₀.₅ScO₃ on PbHf₀.₇₅Ti₀.₂₅O₃(001)", "structure": "perovskite", "substrate": "PbHf₀.₇₅Ti₀.₂₅O₃", "face": "(001)", "method": {"program": "dft", "version": "0.2.0 for most permittivities and relaxations of superlattices", "settings": "PAW at 520 eV. Each layer is relaxed in r²SCAN as a strained bulk crystal. Its band edges are those of a dielectric-dependent hybrid, which is PBE0 with its share of exact exchange set once to the inverse of the layer's electronic permittivity in r²SCAN. r²SCAN adds the shifts from a finer k-mesh and from spin–orbit coupling. The potentials at the atoms of an r²SCAN superlattice line up the two layers, whose middles are held while the interfaces relax, and the barriers are the mean of its two interfaces'."}, "check_against_measurements": {"summary": "The barrier for holes was compared with five measured junctions (Schafranek et al., 2011; Treske et al., 2015; Baniecki et al., 2017; Kim et al., 2019; Hoffmann et al., 2026), which are too few for a verdict. Two of the five are photoemission values that their authors think 0.3 and 0.4 eV too small, and two more junctions were left out since laboratories disagree. Its mean error was 0.58 eV in a value, more than the measured values' mean size of 0.34 eV, and 0.43 eV in a change between two junctions, which beats predicting no change (0.73 eV) only through one of the five. Two barriers calculated as 1.1 eV were measured as 0.16 and 0.30 eV, and one calculated as −0.54 eV as 0.15 eV. HSE06, which hadn't been chosen beforehand, did better on the same five, with 0.37 eV in a value and 0.16 eV in a change. The barrier for electrons did worse than predicting no change, with a mean error of 1.2 eV on six junctions, whose values were derived from valence offsets and gaps, or from tunnelling fits that their authors call underestimates (Kim et al., 2017 and 2019; Cho et al., 2021). Alloys and the gaps are unchecked.", "properties": {"barrier for holes": {"bar": "missed, with too few cases, an error in a change of 0.43 eV, against a bar of 0.35 and 0.73 for predicting no change, and an error in a value of 0.58 eV, against a bar of 0.17", "least_change_taken_as_resolved": "0.75 eV"}}, "failed": {"barrier for electrons": "an error in a change of 0.83 eV, against a bar of 0.13 and 0.27 for predicting no change"}}, "warnings": "An alloy is one small ordered cell, the interfaces are undoped, and the atoms don't vibrate. Whether a layer could be grown, or would relax its strain, separate or take another structure, is untested. Each bulk layer keeps a centre of inversion, so a ferroelectric is calculated unpolarised. The superlattice's free planes can polarise. In five junctions with a titanate, barring their moves in the plane changed the r²SCAN line-up by up to 0.05 eV. Relaxed in the DFT code's r²SCAN, eleven alloys' lattice constants lay from 0.1% below to 0.8% above the interpolated ones, so an alloy's strains can be out by that much. Two B cations in equal amounts are in rock-salt order, whose gap may be far from a random alloy's. The layers share an AO plane at one interface and a BO₂ plane at the other, and the barriers are the mean of the two. Those planes leave no charge even where the cations' valences differ, so any electron gas is left out.", "definitions": "The barrier for electrons is the second layer's conduction edge less the first's, and that for holes is the first's valence edge less the second's. Of the four methods, the last is the result, and the only one that the check against measurements speaks of. The substrate only sets the lattice in the plane. Strain is positive under tension, against a lattice that in an alloy is interpolated linearly between calculated ones.", "barriers_from_the_first_layer_into_the_second_eV": {"r²SCAN": {"electrons": 1.066, "holes": -0.065}, "HSE06": {"electrons": 0.889, "holes": -0.029}, "dielectric-dependent hybrid": {"electrons": 1.007, "holes": 0.088}, "that hybrid with spin–orbit coupling": {"electrons": 0.394, "holes": 0.081}}, "calculated_alignment": "between straddling and staggered, as one barrier is under 0.1 eV", "layers": [{"material": "PbHf₀.₇₅Ti₀.₂₅O₃", "is_an_ordered_model_of_an_alloy": true, "strains_along_the_cell_vectors_in_the_plane_percent": [0.0, 0.0], "principal_strains_in_the_plane_percent": [0.0, 0.0], "strain_along_the_growth_percent": 0.2, "mean_bonds_A": {"Hf–O": 2.084, "Ti–O": 1.991}, "mean_B_O_B_angles_degrees": {"in the plane": 162.1, "across the plane": 163.5}, "electronic_permittivity_r2scan": 6.19, "share_of_exact_exchange": 0.162, "orbitals_of_the_edges_r2scan": {"valence": {"O 2p": 0.764, "Pb 6s": 0.23}, "conduction": {"O 2p": 0.017, "Hf 5d": 0.179, "Ti 3d": 0.775, "Pb 6p": 0.026}}, "gap_eV": {"r²SCAN": 2.512, "HSE06": 3.388, "dielectric-dependent hybrid": 3.406, "that hybrid with spin–orbit coupling": 3.374}, "structure_before_relaxing_A": {"symbols": ["O", "O", "O", "O", "O", "O", "O", "O", "O", "O", "O", "O", "Hf", "Hf", "Hf", "Ti", "Pb", "Pb", "Pb", "Pb"], "cell": [[5.751, 0.0, 0.0], [0.0, 5.751, 0.0], [0.0, 0.0, 8.134]], "positions": [[1.293975, 1.581525, -0.203329], [4.169475, 1.293975, 0.203329], [1.581525, 4.457025, -0.203329], [4.457025, 4.169475, 0.203329], [0.28758, 0.0, 2.0335], [2.58792, 2.8755, 2.0335], [1.293975, 1.581525, 4.270329], [4.169475, 1.293975, 3.863671], [1.581525, 4.457025, 4.270329], [4.457025, 4.169475, 3.863671], [-0.28758, 0.0, 6.1005], [3.16308, 2.8755, 6.1005], [0.0, 0.0, 0.0], [2.8755, 2.8755, 0.0], [0.0, 0.0, 4.067], [2.8755, 2.8755, 4.067], [2.8755, 0.0, 2.0335], [0.0, 2.8755, 2.0335], [2.8755, 0.0, 6.1005], [0.0, 2.8755, 6.1005]]}, "structure_after_relaxing_A": {"symbols": ["O", "O", "O", "O", "O", "O", "O", "O", "O", "O", "O", "O", "Hf", "Hf", "Hf", "Ti", "Pb", "Pb", "Pb", "Pb"], "cell": [[5.751, 0.0, 0.0], [0.0, 5.751, 0.0], [0.005349, -0.024129, 8.150595]], "positions": [[1.17837, 1.680431, 7.941182], [4.048, 1.175828, 0.211026], [1.708349, 4.551044, 7.939569], [4.577979, 4.046441, 0.209413], [0.310258, 0.006513, 2.04243], [2.594475, 2.88615, 2.098539], [1.452171, 1.491765, 4.281784], [4.247033, 1.437915, 3.866961], [1.509316, 4.288956, 4.283634], [4.304178, 4.235107, 3.868811], [5.44609, -0.030642, 6.108165], [3.161873, 2.840721, 6.052056], [-0.0, 0.0, 0.0], [2.8755, 2.8755, -0.0], [0.002674, -0.012064, 4.075297], [2.878174, 2.863436, 4.075297], [2.877705, -0.03019, 2.097233], [-0.00402, 2.852731, 2.098021], [2.878644, 0.006061, 6.053362], [0.009369, 2.874141, 6.052574]]}}, {"material": "La₀.₅Bi₀.₅ScO₃", "is_an_ordered_model_of_an_alloy": true, "strains_along_the_cell_vectors_in_the_plane_percent": [0.63, 0.63], "principal_strains_in_the_plane_percent": [0.63, 0.63], "strain_along_the_growth_percent": -0.36, "mean_bonds_A": {"Sc–O": 2.12}, "mean_B_O_B_angles_degrees": {"in the plane": 146.3, "across the plane": 145.4}, "electronic_permittivity_r2scan": 5.32, "share_of_exact_exchange": 0.188, "orbitals_of_the_edges_r2scan": {"valence": {"O 2p": 0.807, "La 5d": 0.007, "La 4f": 0.01, "Bi 6s": 0.156, "Bi 6p": 0.014}, "conduction": {"O 2s": 0.055, "O 2p": 0.156, "Sc 3d": 0.213, "La 5d": 0.02, "La 4f": 0.03, "Bi 6p": 0.512}}, "gap_eV": {"r²SCAN": 3.513, "HSE06": 4.248, "dielectric-dependent hybrid": 4.501, "that hybrid with spin–orbit coupling": 3.849}, "structure_before_relaxing_A": {"symbols": ["O", "O", "O", "O", "O", "O", "O", "O", "O", "O", "O", "O", "Sc", "Sc", "Sc", "Sc", "La", "Bi", "La", "Bi"], "cell": [[5.751, 0.0, 0.0], [0.0, 5.751, 0.0], [0.0, 0.0, 8.051607]], "positions": [[1.293975, 1.581525, -0.201296], [4.169475, 1.293975, 0.201296], [1.581525, 4.457025, -0.201296], [4.457025, 4.169475, 0.201296], [0.287542, 0.0, 2.012902], [2.587958, 2.8755, 2.012902], [1.293975, 1.581525, 4.227099], [4.169475, 1.293975, 3.824508], [1.581525, 4.457025, 4.227099], [4.457025, 4.169475, 3.824508], [-0.287542, 0.0, 6.038705], [3.163042, 2.8755, 6.038705], [0.0, 0.0, 0.0], [2.8755, 2.8755, 0.0], [0.0, 0.0, 4.025803], [2.8755, 2.8755, 4.025803], [2.8755, 0.0, 2.012902], [0.0, 2.8755, 2.012902], [2.8755, 0.0, 6.038705], [0.0, 2.8755, 6.038705]]}, "structure_after_relaxing_A": {"symbols": ["O", "O", "O", "O", "O", "O", "O", "O", "O", "O", "O", "O", "Sc", "Sc", "Sc", "Sc", "La", "Bi", "La", "Bi"], "cell": [[5.751, 0.0, 0.0], [0.0, 5.751, 0.0], [0.0, 0.0, 8.052963]], "positions": [[1.14274, 1.739084, 7.556529], [3.977762, 1.11596, 0.349667], [1.773238, 4.63504, 7.703296], [4.60826, 4.011916, 0.496433], [0.553247, 0.197454, 2.013241], [2.227047, 3.032575, 2.013241], [1.14274, 1.739084, 4.522915], [3.977762, 1.11596, 3.676814], [1.773238, 4.63504, 4.376148], [4.60826, 4.011916, 3.530048], [5.197753, -0.197454, 6.039722], [3.523953, 2.718425, 6.039722], [0.0, -0.0, -0.0], [2.8755, 2.8755, -0.0], [0.0, -0.0, 4.026481], [2.8755, 2.8755, 4.026481], [2.899837, -0.234343, 2.013241], [-0.063089, 2.693524, 2.013241], [2.851163, 0.234343, 6.039722], [0.063089, 3.057476, 6.039722]]}}], "superlattice": {"thicknesses_A": {"La₀.₅Bi₀.₅ScO₃": 22.1, "PbHf₀.₇₅Ti₀.₂₅O₃": 26.5}, "atoms_held": [1, 3, 6, 8, 11, 14, 17, 20, 23, 26, 29, 31, 34, 36, 39, 42, 45, 48, 51, 53, 56, 59, 63, 66, 70, 73, 76, 79, 82, 85, 89, 92, 95, 98, 102, 105, 108, 111, 115, 118], "structure_before_relaxing_A": {"symbols": ["O", "O", "O", "O", "O", "O", "O", "O", "O", "O", "O", "O", "O", "O", "O", "O", "O", "O", "O", "O", "O", "O", "O", "O", "O", "O", "O", "O", "O", "O", "O", "O", "O", "Sc", "Sc", "Sc", "Sc", "Sc", "Sc", "Sc", "Sc", "Sc", "Sc", "Sc", "La", "La", "La", "Bi", "Bi", "Bi", "La", "La", "Bi", "Bi", "Bi", "O", "O", "O", "O", "O", "O", "O", "O", "O", "O", "O", "O", "O", "O", "O", "O", "O", "O", "O", "O", "O", "O", "O", "O", "O", "O", "O", "O", "O", "O", "O", "O", "O", "O", "O", "O", "O", "O", "O", "Hf", "Hf", "Hf", "Hf", "Hf", "Hf", "Hf", "Hf", "Hf", "Hf", "Ti", "Ti", "Ti", "Pb", "Pb", "Pb", "Pb", "Pb", "Pb", "Pb", "Pb", "Pb", "Pb", "Pb", "Pb", "Pb"], "cell": [[5.751, 0.0, 0.0], [0.0, 5.751, 0.0], [0.017384, -0.078419, 48.635082]], "positions": [[1.160124, 1.660665, 48.138648], [1.14274, 1.739084, 7.556529], [1.14274, 1.739084, 15.609492], [3.977762, 1.11596, 8.40263], [3.977762, 1.11596, 16.455593], [1.790622, 4.556621, 48.285415], [1.773238, 4.63504, 7.703296], [1.773238, 4.63504, 15.756259], [4.60826, 4.011916, 8.549396], [4.60826, 4.011916, 16.602359], [0.553247, 0.197454, 2.013241], [0.553247, 0.197454, 10.066204], [0.553247, 0.197454, 18.119167], [2.227047, 3.032575, 2.013241], [2.227047, 3.032575, 10.066204], [2.227047, 3.032575, 18.119167], [1.14274, 1.739084, 4.522915], [1.14274, 1.739084, 12.575878], [1.14274, 1.739084, 20.628841], [3.977762, 1.11596, 3.676814], [3.977762, 1.11596, 11.729777], [3.977762, 1.11596, 19.78274], [1.773238, 4.63504, 4.376148], [1.773238, 4.63504, 12.429111], [1.773238, 4.63504, 20.482074], [4.60826, 4.011916, 3.530048], [4.60826, 4.011916, 11.583011], [4.60826, 4.011916, 19.635974], [5.197753, 5.553546, 6.039722], [5.197753, 5.553546, 14.092685], [3.523953, 2.718425, 6.039722], [3.523953, 2.718425, 14.092685], [3.523953, 2.718425, 22.145648], [0.0, -0.0, 0.0], [5.751, -0.0, 8.052963], [5.751, -0.0, 16.105926], [2.8755, 2.8755, 8.052963], [2.8755, 2.8755, 16.105926], [5.751, -0.0, 4.026481], [5.751, -0.0, 12.079444], [5.751, -0.0, 20.132407], [2.8755, 2.8755, 4.026481], [2.8755, 2.8755, 12.079444], [2.8755, 2.8755, 20.132407], [2.899837, 5.516657, 2.013241], [2.899837, 5.516657, 10.066204], [2.899837, 5.516657, 18.119167], [5.687911, 2.693524, 2.013241], [5.687911, 2.693524, 10.066204], [5.687911, 2.693524, 18.119167], [2.851163, 0.234343, 6.039722], [2.851163, 0.234343, 14.092685], [0.063089, 3.057476, 6.039722], [0.063089, 3.057476, 14.092685], [0.063089, 3.057476, 22.145648], [1.174358, 1.698528, 23.973884], [1.179707, 1.674399, 32.124479], [1.185056, 1.65027, 40.275074], [4.049337, 1.169796, 24.394323], [4.054686, 1.145667, 32.544918], [4.060035, 1.121538, 40.695513], [4.048, 1.175828, 0.211026], [1.704337, 4.569141, 23.972271], [1.709686, 4.545012, 32.122866], [1.715035, 4.520883, 40.273461], [4.579316, 4.040408, 24.39271], [4.584665, 4.01628, 32.543305], [4.590014, 3.99215, 40.6939], [4.577979, 4.046441, 0.209413], [0.311595, 0.00048, 26.225727], [0.316944, -0.023649, 34.376322], [0.322293, -0.047778, 42.526917], [2.595812, 2.880118, 26.281836], [2.601161, 2.855989, 34.432431], [2.60651, 2.83186, 42.583026], [1.453508, 1.485733, 28.465081], [1.458857, 1.461604, 36.615676], [1.464206, 1.437475, 44.766271], [4.24837, 1.431883, 28.050258], [4.253719, 1.407754, 36.200853], [4.259068, 1.383625, 44.351448], [1.510653, 4.282924, 28.466931], [1.516002, 4.258794, 36.617526], [1.521351, 4.234666, 44.768121], [4.305515, 4.229074, 28.052108], [4.310864, 4.204946, 36.202703], [4.316213, 4.180817, 44.353298], [5.442078, -0.012546, 22.140867], [5.447427, -0.036675, 30.291462], [5.452776, -0.060804, 38.442057], [5.458125, 5.666068, 46.592652], [3.16321, 2.834688, 30.235353], [3.168559, 2.810559, 38.385948], [3.173908, 2.78643, 46.536543], [5.752337, -0.006033, 24.183297], [5.757686, -0.030162, 32.333892], [5.763035, -0.054291, 40.484487], [2.876837, 2.869468, 24.183297], [2.882186, 2.845339, 32.333892], [2.887535, 2.82121, 40.484487], [2.8755, 2.8755, 0.0], [5.755011, -0.018096, 28.258594], [5.76036, -0.042226, 36.409189], [5.765709, -0.066354, 44.559784], [2.879511, 2.857404, 28.258594], [2.88486, 2.833275, 36.409189], [2.890209, 2.809146, 44.559784], [2.879042, -0.036222, 26.28053], [2.884391, 5.690649, 34.431125], [2.88974, 5.66652, 42.58172], [5.748317, 2.846699, 26.281318], [5.753666, 2.82257, 34.431913], [5.759015, 2.798441, 42.582508], [2.874632, 0.024158, 22.086064], [2.879981, 2.9e-05, 30.236659], [2.88533, -0.024101, 38.387254], [2.890679, -0.04823, 46.537849], [5.761706, 2.868108, 30.235871], [0.016055, 2.84398, 38.386466], [0.021404, 2.819851, 46.537061]]}, "structure_after_relaxing_A": {"symbols": ["O", "O", "O", "O", "O", "O", "O", "O", "O", "O", "O", "O", "O", "O", "O", "O", "O", "O", "O", "O", "O", "O", "O", "O", "O", "O", "O", "O", "O", "O", "O", "O", "O", "Sc", "Sc", "Sc", "Sc", "Sc", "Sc", "Sc", "Sc", "Sc", "Sc", "Sc", "La", "La", "La", "Bi", "Bi", "Bi", "La", "La", "Bi", "Bi", "Bi", "O", "O", "O", "O", "O", "O", "O", "O", "O", "O", "O", "O", "O", "O", "O", "O", "O", "O", "O", "O", "O", "O", "O", "O", "O", "O", "O", "O", "O", "O", "O", "O", "O", "O", "O", "O", "O", "O", "O", "Hf", "Hf", "Hf", "Hf", "Hf", "Hf", "Hf", "Hf", "Hf", "Hf", "Ti", "Ti", "Ti", "Pb", "Pb", "Pb", "Pb", "Pb", "Pb", "Pb", "Pb", "Pb", "Pb", "Pb", "Pb", "Pb"], "cell": [[5.751, 0.0, 0.0], [0.0, 5.751, 0.0], [0.017384, -0.078419, 48.635082]], "positions": [[1.099618, 1.753191, 48.499958], [1.14274, 1.739084, 7.556529], [1.122554, 1.75423, 15.623864], [3.977762, 1.11596, 8.40263], [3.957038, 1.112078, 16.432121], [1.788107, 4.580116, 48.467972], [1.773238, 4.63504, 7.703296], [1.753985, 4.64087, 15.764746], [4.60826, 4.011916, 8.549396], [4.54854, 4.064781, 16.638187], [0.517146, 0.287951, 2.043237], [0.553247, 0.197454, 10.066204], [0.532333, 0.262931, 18.092988], [2.300407, 2.994829, 2.012049], [2.227047, 3.032575, 10.066204], [2.263006, 3.018349, 18.112674], [1.135367, 1.751675, 4.508556], [1.14274, 1.739084, 12.575878], [1.009505, 1.845712, 20.394937], [3.987236, 1.138368, 3.691432], [3.977762, 1.11596, 11.729777], [4.000094, 1.142742, 19.715125], [1.756674, 4.643704, 4.356637], [1.773238, 4.63504, 12.429111], [1.740732, 4.633001, 20.371531], [4.528697, 4.093116, 3.561116], [4.60826, 4.011916, 11.583011], [4.69141, 3.945287, 19.869617], [5.196045, 5.593123, 6.059591], [5.197753, 5.553546, 14.092685], [3.521808, 2.711202, 6.050237], [3.523953, 2.718425, 14.092685], [3.394495, 2.931142, 22.163058], [0.017538, -0.053472, 0.005584], [5.751, 0.0, 8.052963], [5.721674, -0.014568, 16.081507], [2.8755, 2.8755, 8.052963], [2.899198, 2.885346, 16.099203], [5.722495, -0.033697, 4.064002], [5.751, 0.0, 12.079444], [5.76035, 0.055684, 20.097342], [2.923624, 2.897681, 4.040814], [2.8755, 2.8755, 12.079444], [2.813807, 2.821055, 20.132261], [2.930608, 5.518026, 2.065482], [2.899837, 5.516657, 10.066204], [2.89329, 5.508554, 18.082097], [5.795809, 2.519907, 1.938092], [5.687911, 2.693524, 10.066204], [5.771807, 2.6022, 18.166276], [2.849104, 0.231252, 6.034938], [2.851163, 0.234343, 14.092685], [0.07618, 3.023612, 6.026557], [0.063089, 3.057476, 14.092685], [-0.154362, 3.236987, 21.915301], [1.262728, 1.641133, 23.846393], [1.179707, 1.674399, 32.124479], [1.165578, 1.66837, 40.28634], [4.170727, 1.304958, 24.501901], [4.054686, 1.145667, 32.544918], [4.062467, 1.136096, 40.659985], [4.087462, 1.273686, 0.433353], [1.661639, 4.532214, 23.939691], [1.709686, 4.545012, 32.122866], [1.707983, 4.527566, 40.299363], [4.494457, 4.161168, 24.504213], [4.584665, 4.01628, 32.543305], [4.560343, 4.015189, 40.686308], [4.484793, 4.123447, 0.415841], [0.383186, -0.015323, 26.227759], [0.316944, -0.023649, 34.376322], [0.28914, 0.093142, 42.532887], [2.633439, 2.960918, 26.307243], [2.601161, 2.855989, 34.432431], [2.597629, 2.920453, 42.571154], [1.494475, 1.521986, 28.480517], [1.458857, 1.461604, 36.615676], [1.40413, 1.542485, 44.711308], [4.301819, 1.494157, 28.086173], [4.253719, 1.407754, 36.200853], [4.24094, 1.442372, 44.36307], [1.576069, 4.345948, 28.471591], [1.516002, 4.258794, 36.617526], [1.537778, 4.337989, 44.716806], [4.366924, 4.265052, 28.010535], [4.310864, 4.204946, 36.202703], [4.268835, 4.235703, 44.381701], [5.371656, -0.248034, 22.148176], [5.498345, -0.095402, 30.287401], [5.452776, -0.060804, 38.442057], [5.536534, 5.892055, 46.590577], [3.196844, 2.974769, 30.241956], [3.168559, 2.810559, 38.385948], [3.084302, 2.907568, 46.537034], [5.753389, 0.059641, 24.20465], [5.757686, -0.030162, 32.333892], [5.742163, -0.071498, 40.484162], [2.848516, 2.861375, 24.218138], [2.882186, 2.845339, 32.333892], [2.897865, 2.795715, 40.460135], [2.87293, 2.854677, -0.029234], [5.75912, 0.010177, 28.248347], [5.76036, -0.042226, 36.409189], [5.722843, -0.139424, 44.573482], [2.833144, 2.813694, 28.257315], [2.88486, 2.833275, 36.409189], [2.896532, 2.714985, 44.525128], [2.882039, -0.191241, 26.279328], [2.884391, 5.690649, 34.431125], [2.837062, 5.449369, 42.568498], [5.582987, 2.906462, 26.274667], [5.753666, 2.82257, 34.431913], [5.823629, 2.62819, 42.555424], [2.797949, 0.036046, 22.127697], [2.860488, -0.159712, 30.228235], [2.88533, -0.024101, 38.387254], [2.826952, -0.336249, 46.497624], [5.698513, 2.908836, 30.239213], [0.016055, 2.84398, 38.386466], [0.054718, 2.566389, 46.52746]]}}, "run_times": ["r²SCAN relaxation of a strained layer in the DFT code, 4 runs (20 atoms): 45 to 111 s each on 16 vCPUs (AMD EPYC, Intel Xeon).", "r²SCAN bands and permittivity of a strained layer in the DFT code, 2 runs (20 atoms): 73 to 233 s each on 16 vCPUs (AMD EPYC).", "r²SCAN, HSE06, dielectric-dependent hybrid and spin–orbit levels of a strained layer in the DFT code, 2 runs (20 atoms): 235 to 244 s each on 16 vCPUs (AMD EPYC).", "r²SCAN relaxation of the superlattice (120 atoms): 485 s on 16 vCPUs (AMD EPYC)."]}